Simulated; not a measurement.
{"formula": "AgInF6", "space_group": "R-3", "property": "altermagnetism and spin splitting", "method": {"name": "r²SCAN", "program": "dft", "known_error": "Its classing of a given order agreed with a second analysis for all 137 antiferromagnets in our tests, so it is as sure as the calculated order and structure."}, "notes": ["The remaining notes are on the crystal's structure and ground state.", "r²SCAN can choose the wrong magnetic order, or give one to a crystal that really has none."], "caution": "The crystal's structure or ground state is in some doubt; see the notes after the results.", "structure": {"cell": {"a": 5.139, "c": 14.564}, "sites": [["Ag", "3a", 0, 0, 0], ["In", "3b", 0, 0, 0.5], ["F", "18f", 0.0025, 0.3459, 0.7504]], "relaxed_in": "r²SCAN", "starting_structure": "a calculated one from the Alexandria database"}, "values": {"is_altermagnet": false, "largest_spin_moment_within_a_sphere_μB": 0.99}, "ground_state": {"method": "r²SCAN", "program": "dft", "energy_above_hull_meV_per_atom": 41, "magnetic_order": "antiferromagnetic"}, "notes_on_the_results": {"notes": ["In the calculated order, spins are parallel out to 5.14 Å, and opposed in all of the Ag–Ag pairs at 5.69 Å and in all at 7.67 Å. The real crystal's pattern can be another.", "It isn't an altermagnet, since a translation takes one spin's atoms to the other's, which makes the two spins' bands the same at every k-point. None of the orders that were searched is one.", "The remaining notes are on the crystal's structure and ground state.", "Without a U, the gap in r²SCAN of a compound with moments on an open d shell can be several times too narrow."]}}